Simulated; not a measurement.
{"formula": "BiVO(PO4)", "space_group": "P-1", "property": "phonon spectrum", "method": {"name": "harmonic phonons by finite displacements in r²SCAN+U", "program": "The DFT code for the forces and phonopy 4.13 for the interpolation, with our own scripts for the force constants and sums", "known_error": "In our tests of r²SCAN on magnetic insulators, mostly with a U, the highest optical frequency at Γ, without any longitudinal shift, was typically 1% from the measured one and at worst 35% (17 crystals), and the entropy, which lacks the spins' part, up to 22% too low (4)."}, "notes": ["The force constants are from frozen waves at 8 distinct wavevectors, on a superlattice that is at least 10 Å across.", "The LO–TO splitting is from Born charges and ε∞ found by perturbation theory with PBEsol+U, on the crystal as relaxed in PBEsol+U, with a U of 2.4 eV on V, so the longitudinal modes and the highest frequency are less sure than the rest.", "The optical frequencies at Γ are without the shift of the longitudinal modes.", "The sums over the modes are given whether or not the crystal survives to each temperature, and leave out anharmonicity, thermal expansion and the spins' part.", "An instability between the calculated wavevectors could be missed, as could a weak one to a uniform strain.", "The Debye temperature is that of a Debye spectrum with the same mean frequency, and can lie far from the usual one, which rests on the sound waves.", "The dispersion's lines are in the reciprocal axes of the conventional cell, and run from Γ up to the wave that doubles the primitive cell. A point with * is interpolated, which is least sure for the lowest branches, and can make a real mode imaginary. At ζ = 0 the longitudinal modes have their shift for that direction.", "Wavevectors q are in the reciprocal axes of the conventional cell.", "The vibrations are calculated without spin–orbit coupling, which can shift them with such heavy atoms.", "The remaining notes are on the crystal's structure and ground state.", "In our tests on oxides, the gap in r²SCAN with a U missed measured ones by 0.5 eV on average, and was about as often too wide as too narrow.", "With spin–orbit coupling a gap in r²SCAN+U is usually too narrow, so it needn't be nearer the real one than the gap without.", "r²SCAN+U can choose the wrong magnetic order, or give one to a crystal that really has none."], "structure": {"cell": {"a": 5.34, "b": 6.65, "c": 6.715, "alpha": 110.56, "beta": 106.6, "gamma": 98.07}, "sites": [["Bi", "2i", 0.1093, 0.2748, 0.0474], ["V", "2i", 0.3279, 0.863, 0.7292], ["P", "2i", 0.3383, 0.3198, 0.6181], ["O", "2i", 0.1058, 0.2754, 0.3952], ["O", "2i", 0.2384, 0.168, 0.7249], ["O", "2i", 0.262, 0.9973, 0.0456], ["O", "2i", 0.4022, 0.7215, 0.4199], ["O", "2i", 0.4004, 0.5683, 0.7859]], "relaxed_in": "r²SCAN+U (U = 1 eV on V)", "starting_structure": "a calculated one from the Open Quantum Materials Database"}, "values": {"has_imaginary_modes": false, "highest_frequency_cm-1": 1111, "optical_frequencies_at_gamma_cm-1": [66, 88, 108, 125, 135, 145, 148, 162, 175, 204, 204, 216, 229, 232, 238, 261, 276, 287, 300, 330, 330, 373, 380, 407, 416, 443, 455, 465, 466, 511, 542, 556, 565, 571, 580, 584, 593, 934, 936, 968, 972, 976, 983, 1067, 1069], "highest_longitudinal_frequency_at_gamma_cm-1": 1110, "frequencies_at_zone_boundary_cm-1": {"q = (0, 1/2, 1/2)": [41, 69, 81, 93, 100, 114, 128, 132, 144, 154, 175, 185, 208, 216, 227, 232, 244, 250, 267, 271, 299, 301, 306, 315, 372, 397, 405, 424, 442, 445, 463, 471, 519, 551, 560, 562, 581, 583, 594, 596, 935, 938, 964, 973, 1008, 1049, 1071, 1073], "q = (0, 1/2, 0)": [50, 65, 74, 79, 85, 134, 136, 141, 148, 163, 169, 179, 194, 207, 209, 224, 248, 253, 267, 272, 283, 285, 302, 329, 375, 400, 404, 415, 447, 454, 465, 470, 527, 555, 568, 572, 580, 580, 587, 600, 931, 941, 964, 973, 984, 1042, 1063, 1072], "q = (0, 0, 1/2)": [53, 57, 67, 87, 108, 110, 126, 134, 146, 149, 162, 176, 178, 212, 212, 227, 242, 248, 277, 281, 293, 313, 315, 340, 374, 398, 411, 420, 441, 446, 468, 474, 511, 538, 563, 568, 579, 580, 593, 595, 934, 940, 960, 962, 1004, 1061, 1066, 1090], "q = (1/2, 1/2, 0)": [55, 73, 74, 78, 103, 126, 136, 148, 156, 156, 167, 180, 200, 203, 215, 228, 245, 249, 258, 271, 276, 277, 314, 316, 390, 391, 411, 413, 450, 453, 479, 495, 515, 546, 548, 560, 573, 586, 588, 602, 932, 937, 966, 970, 985, 990, 1084, 1096], "q = (1/2, 0, 0)": [59, 64, 65, 73, 95, 118, 120, 133, 150, 153, 171, 183, 195, 195, 220, 222, 237, 239, 252, 272, 289, 290, 327, 335, 388, 393, 400, 416, 448, 466, 476, 486, 515, 544, 553, 561, 566, 585, 587, 601, 930, 936, 966, 972, 983, 987, 1077, 1111], "q = (1/2, 0, 1/2)": [62, 64, 79, 84, 103, 123, 128, 143, 143, 148, 158, 169, 184, 204, 223, 231, 242, 242, 281, 282, 292, 294, 313, 335, 392, 394, 410, 415, 432, 455, 476, 486, 517, 542, 553, 554, 577, 577, 595, 604, 933, 935, 960, 966, 999, 1020, 1076, 1091], "q = (1/2, 1/2, 1/2)": [69, 76, 77, 85, 98, 120, 135, 138, 157, 167, 181, 188, 201, 205, 222, 240, 250, 252, 262, 270, 283, 298, 300, 312, 387, 395, 406, 424, 441, 449, 481, 486, 511, 541, 544, 560, 581, 589, 595, 599, 935, 935, 963, 973, 1001, 1015, 1081, 1086]}, "dispersion_cm-1": {"(ζ, 0, 0)": {"ζ = 0": [0, 0, 0, 66, 88, 115, 126, 135, 145, 162, 175, 178, 204, 205, 216, 229, 237, 238, 261, 276, 299, 300, 330, 331, 373, 390, 407, 417, 448, 455, 465, 493, 513, 545, 556, 566, 571, 580, 593, 598, 934, 936, 968, 973, 976, 1002, 1067, 1106], "ζ = 1/4*": [30, 38, 64, 74, 92, 112, 125, 137, 143, 159, 175, 179, 193, 204, 218, 227, 235, 237, 259, 275, 289, 296, 327, 334, 379, 397, 405, 414, 447, 462, 469, 493, 510, 546, 554, 565, 568, 584, 588, 600, 932, 936, 967, 971, 979, 996, 1072, 1108], "ζ = 1/2": [59, 64, 65, 73, 95, 118, 120, 133, 150, 153, 171, 183, 195, 195, 220, 222, 237, 239, 252, 272, 289, 290, 327, 335, 388, 393, 400, 416, 448, 466, 476, 486, 515, 544, 553, 561, 566, 585, 587, 601, 930, 936, 966, 972, 983, 987, 1077, 1111]}, "(0, ζ, 0)": {"ζ = 0": [0, 0, 0, 66, 88, 124, 131, 135, 145, 155, 162, 175, 204, 204, 216, 229, 237, 238, 261, 276, 290, 300, 330, 339, 373, 385, 407, 421, 448, 455, 465, 467, 529, 556, 563, 571, 580, 582, 586, 593, 934, 941, 968, 973, 977, 1030, 1067, 1069], "ζ = 1/4*": [34, 42, 63, 70, 85, 127, 135, 137, 148, 152, 170, 187, 194, 208, 211, 223, 235, 242, 267, 273, 287, 297, 320, 332, 374, 392, 404, 421, 447, 455, 466, 467, 527, 556, 566, 572, 580, 580, 586, 597, 932, 941, 966, 973, 981, 1036, 1065, 1071], "ζ = 1/2": [50, 65, 74, 79, 85, 134, 136, 141, 148, 163, 169, 179, 194, 207, 209, 224, 248, 253, 267, 272, 283, 285, 302, 329, 375, 400, 404, 415, 447, 454, 465, 470, 527, 555, 568, 572, 580, 580, 587, 600, 931, 941, 964, 973, 984, 1042, 1063, 1072]}, "(0, 0, ζ)": {"ζ = 0": [0, 0, 0, 66, 88, 109, 135, 139, 145, 157, 162, 175, 204, 206, 216, 231, 238, 250, 261, 283, 298, 300, 330, 332, 373, 381, 407, 426, 445, 455, 465, 477, 516, 543, 556, 571, 577, 580, 591, 593, 934, 937, 968, 973, 979, 1061, 1067, 1082], "ζ = 1/4*": [30, 44, 62, 78, 92, 108, 127, 137, 149, 155, 160, 175, 187, 211, 217, 230, 238, 249, 269, 285, 290, 310, 323, 335, 374, 387, 409, 424, 445, 449, 466, 476, 514, 539, 560, 570, 578, 581, 591, 594, 934, 938, 961, 968, 995, 1061, 1067, 1086], "ζ = 1/2": [53, 57, 67, 87, 108, 110, 126, 134, 146, 149, 162, 176, 178, 212, 212, 227, 242, 248, 277, 281, 293, 313, 315, 340, 374, 398, 411, 420, 441, 446, 468, 474, 511, 538, 563, 568, 579, 580, 593, 595, 934, 940, 960, 962, 1004, 1061, 1066, 1090]}}, "density_of_states": {"bin_width_cm-1": 100, "percent_of_modes": [10, 17, 18, 9, 13, 15, 1, 0, 0, 10, 6, 0]}, "mean_frequency_cm-1": 426, "mean_frequency_by_element_cm-1": {"Bi": 108, "V": 253, "P": 632, "O": 484}, "debye_temperature_of_the_mean_frequency_K": 818, "widest_gap_cm-1": 323, "branch_groups": [{"branches": 24, "range_cm-1": [0, 342], "kinetic_energy_percent": {"O": 44, "Bi": 25, "V": 23}}, {"branches": 8, "range_cm-1": [372, 495], "kinetic_energy_percent": {"O": 93}}, {"branches": 1, "range_cm-1": [508, 529], "kinetic_energy_percent": {"O": 89}}, {"branches": 7, "range_cm-1": [538, 606], "kinetic_energy_percent": {"O": 79, "P": 19}}, {"branches": 2, "range_cm-1": [929, 942], "kinetic_energy_percent": {"O": 88, "P": 12}}, {"branches": 6, "range_cm-1": [958, 1111], "kinetic_energy_percent": {"O": 62, "P": 38}}], "zero_point_energy_meV_per_atom": 79.3, "vibrational_free_energy_meV_per_atom": {"50 K": 79, "100 K": 77, "200 K": 68, "298 K": 52, "600 K": -30, "1000 K": -193}, "vibrational_entropy_J_per_K_mol_atoms": {"50 K": 1.6, "100 K": 5.1, "200 K": 12.5, "298 K": 18.8, "600 K": 32.9, "1000 K": 44.7}, "isochoric_heat_capacity_J_per_K_mol_atoms": {"50 K": 3.1, "100 K": 7.6, "200 K": 13.9, "298 K": 17.6, "600 K": 22.2, "1000 K": 23.9}, "isochoric_specific_heat_at_298_K_J_per_g_K": 0.379, "mean_on_site_force_constant_N_per_m": {"Bi": 216, "V": 220, "P": 962, "O": 294}, "rms_displacement_along_one_axis_at_298_K_Å": {"Bi": 0.08, "V": 0.074, "P": 0.071, "O": 0.091}, "rms_displacement_along_one_axis_at_0_K_Å": {"Bi": 0.031, "V": 0.04, "P": 0.04, "O": 0.057}, "rms_displacement_by_axis_at_298_K_Å": {"Bi": {"a": 0.079, "b": 0.069, "c": 0.085}, "V": {"a": 0.07, "b": 0.075, "c": 0.076}, "P": {"a": 0.076, "b": 0.07, "c": 0.068}, "O": {"a": 0.093, "b": 0.093, "c": 0.089}}}, "ground_state": {"method": "r²SCAN+U", "program": "dft", "energy_above_hull_meV_per_atom": 67, "magnetic_order": "antiferromagnetic"}, "notes_on_the_results": {"notes": ["The zone's boundary is listed only where a wave doubles the cell. The softest mode there has 73% of its kinetic energy on Bi and 13% on O. Bi moves furthest.", "The forces are those of its calculated antiferromagnetic order at 0 K."]}, "run_times": {"this_property": ["r²SCAN+U single point, 217 runs (spin-polarised): from 15 s (16 atoms, 128 k-points) to 2.6 min (32 atoms, 64 k-points) on 16 vCPUs, summing to 4.3 h.", "PBEsol+U single point (16 atoms, 48 k-points, spin-polarised): 49 s on 4 vCPUs (Intel Xeon).", "PBEsol+U single point (16 atoms, 200 k-points, spin-polarised): 44 s on 16 vCPUs (Intel Xeon).", "PBEsol+U relaxation (16 atoms, 48 k-points, spin-polarised, 7 steps): 21 s on 16 vCPUs (Intel Xeon).", "PBEsol+U single point with band energies, 3 runs (16 atoms, 200 k-points, spin-polarised): from 41 s (bands at 54 k-points) to 89 s (bands at 150 k-points) on 16 vCPUs (Intel Xeon), summing to 2.9 min.", "PBEsol+U DFPT permittivity and Born charges with their ground state (16 atoms, 120 k-points, further k-points of its own for the field's response, spin-polarised): 2.3 min on 16 vCPUs (Intel Xeon).", "phonopy, phonon spectrum and thermal properties from given force constants (16 atoms): 9 s on 4 vCPUs (AMD EPYC).", "phonopy, phonon density of states from given force constants (16 atoms): 4 s on 4 vCPUs (AMD EPYC).", "phonopy, phonon dispersion from given force constants (16 atoms): 2 s on 4 vCPUs (AMD EPYC).", "Together these used 70 vCPU-hours."]}}